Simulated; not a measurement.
{"formula": "Dy2O3", "space_group": "Ia-3", "property": "the gap and the moments in a hybrid functional", "method": {"name": "a hybrid functional, starting from the crystal as relaxed in r²SCAN", "program": "dft", "settings": {"hybrid": "r2SCANh"}, "run_in": "r²SCANh", "as_run": ["The DFT code calculated the crystal as relaxed in r²SCAN, with no atom moved, in r²SCANh, which has 10% exact exchange at every range, with the rest of exchange and correlation from r²SCAN."], "in_general": "Bands and any moments are made self-consistent in the hybrid from the ground state's magnetic order, with atoms held and without spin–orbit coupling. The less a crystal screens, the more exact exchange it needs. In our tests against 125 nonmagnetic solids' measured gaps, HSE06 was mostly nearer where PBE0 gave under 5 eV, which averaged 0.5 too wide. PBE0 was nearer above. Beyond 6.5 eV both fell short. The DFT code gives the levels and the moments, and our own scripts find the band edges among them.", "caveats": ["The 4f electrons of Dy are held in the core, so these bands lack their levels, some of which may really lie inside a gap.", "Our PAW files hold the 4f electrons of Dy in the core, as those of a trivalent ion, so its 4f moments and levels are left out unless a method treats that shell by name."]}, "notes": ["The DFT code calculated the crystal as relaxed in r²SCAN, with no atom moved, in r²SCANh, which has 10% exact exchange at every range, with the rest of exchange and correlation from r²SCAN.", "The 4f electrons of Dy are held in the core, so these bands lack their levels, some of which may really lie inside a gap."], "values": {"band_gap_by_r²SCANh_in_eV": 5.29}, "structure": {"cell": {"a": 10.598}, "sites": [["Dy", "8a", 0, 0, 0], ["Dy", "24d", 0.2825, 0, 0.25], ["O", "48e", 0.0986, 0.141, 0.6295]], "relaxed_in": "r²SCAN", "starting_structure": "a calculated one from the Materials Project"}, "notes_on_the_results": {"notes": ["Band gap (r²SCANh): 5.29 eV, indirect, from a point near k = (0.5, 0, 0) to Γ. At their nearest, the two edges' k-points lie 0.30 Å⁻¹ apart. The least direct gap is 5.32 eV, at Γ. r²SCAN's own gap is 4.50 eV, and its least direct gap is 4.52 eV. Here k is in the reciprocal axes of the conventional cell."]}, "run_times": {"this_calculation": ["r²SCANh single point with band energies (40 atoms, 2×2×2 k-mesh, bands at 2 k-points): 1.7 min on 16 vCPUs (AMD EPYC)."]}}